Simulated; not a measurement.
{"subject": "a clean grain boundary", "material": "Cu (fcc)", "boundary": "Σ9 (110) twist boundary", "method": "Plane-wave PAW DFT in our DFT code, at 0 K, without vibrations or spin–orbit coupling. The cell is a periodic bicrystal of 190 atoms, with two equivalent boundaries about 14 Å apart. r²SCAN relaxed its atoms (to 0.01 eV/Å, from a shaken start in place of the program's test for saddles) and its third vector, with the other two held at r²SCAN's bulk lattice. The boundary's energy is the bicrystal's excess over the perfect crystal, on the same k-points in the plane. The work of separation is the energy to part one boundary into two faces in the same repeat, so it has no plastic work and no larger reconstruction. The faces are as the cut leaves them, and may keep part of the boundary. r²SCAN relaxed the faces on a coarser mesh, and their energy is on the bicrystal's. The values in PBEsol and RPBE are single points on r²SCAN's structures, scaled evenly to each method's own bulk volume. The bicrystal's mesh has 40 k-points, a Gaussian smearing of 0.15 eV is extrapolated to none, and the smooth cutoff's middle is 450 eV in r²SCAN, 450 eV in PBEsol and 450 eV in RPBE. The search for lower electronic states was on for these energies.", "search": "Potentials only proposed the structures. 2,522 trials, many with annealing, varied the grains' slide and the boundary's number of atoms, in one coincidence cell alone. Most ran on the learned potential NEP89, and the learned potential PET-MAD ranked the best. The first two searches, which were independent, ended on the same energy. r²SCAN relaxed 5 candidates, and this is the lowest that ended soundly, or the simplest within 0.003 J/m² plus 0.7% of it. The cut is the weakest that the potential found among 136 flat and wavy ones, with the two weakest compared in r²SCAN.", "lab_check": "This sort missed its lab check, of clean boundaries in metals. The median of three of our higher-energy boundaries stood for a polycrystal. The energies were measured hot, and ours are at 0 K. Works of separation are unchecked.", "our_tests": "These are of samples from all our crystals. Of 62 boundaries searched again, about three times as long and from other seeds, 4 fell by 3 to 5% in energy and no other by over 1%. In 30, grains 1.7 times as thick changed the energy by 1.3% on average (at most 6.5%), and the excess volume by 0.03 Å (10% of its mean). Relaxing 13 again, with no symmetry and the program's own tolerances and test for saddles, left 12 within 0.5%, while one grain of the other transformed. On six, VASP's r²SCAN was within 3% of our DFT code's in the work of separation, and in the energy within 4%, or 0.003 J/m² for a twin of 0.02.", "geometry": {"disorientation_deg": 38.9, "lower_grain's_directions": {"x": "[1-14]", "y": "[2-2-1]"}, "r²SCAN_lattice_constants_A": [3.576, 3.576, 3.576], "in_series": ["twist on (110), at 38.9° (the twist angle)"]}, "boundary_energy_J_m2": {"r²SCAN": 1.054, "PBEsol": 1.102, "RPBE": 0.857}, "work_of_separation_J_m2": {"r²SCAN": 2.84, "PBEsol": 2.99, "RPBE": 1.97}, "agreement": "The methods agree on the sign of the boundary's energy, and span 23% of r²SCAN's value. The methods agree on the sign of the work of separation, and span 36% of r²SCAN's value.", "r²SCAN_plain_faces": {"about": "r²SCAN relaxed the perfect crystal's slab, 14 Å thick or more and in its smallest repeat, at the flat cut on this plane that the potential found weakest. Where the grains' planes differ, it's the mean of their two slabs. The work to those faces is the work of that cleaving less the boundary's energy.", "work_of_cleaving_the_perfect_crystal_J_m2": 3.7, "work_of_separation_to_those_faces_J_m2": 2.64}, "r²SCAN_form": {"about": "A bond joins atoms within 3.05 Å. An atom is disturbed if its nearest shells, of twelve or more atoms, lie, as a root mean square, over a tenth of the shortest bond from their places in either grain. A hole's radius is the distance from its middle to the nearest nucleus. Counts are for one boundary.", "excess_volume_A3_per_A2": 0.23, "repeat_in_coincidence_cells": 1, "repeat's_area_A2": 81.4, "the_boundary's_plane_is": "no mirror or glide plane", "disturbed_atoms_per_nm2": 44.2, "net_bonds_missing_per_nm2": 18.4, "bonds_cut_in_separation_per_nm2": 56.5, "shortest_distances_A": {"bicrystal": {"Cu–Cu": 2.25}, "bulk": {"Cu–Cu": 2.53}}, "roomiest_hole's_radius_A": {"bicrystal": 1.94, "bulk": 1.79}}, "r²SCAN_sites": {"about": "The 12 most disturbed of the boundary's unlike sites, and then the bulk's.", "columns": ["element", "height_over_the_boundary_A", "in_each_repeat", "bonds", "shortest_bond_A", "mean_bond_A", "voronoi_volume_A3", "bader_charge_e"], "rows": [["Cu", 0.25, 1, 11, 2.25, 2.49, 11.0, -0.05], ["Cu", 0.24, 1, 10, 2.39, 2.44, 11.2, -0.08], ["Cu", 0.81, 1, 12, 2.38, 2.68, 13.2, 0.06], ["Cu", -0.44, 1, 13, 2.51, 2.72, 13.8, 0.11], ["Cu", 0.23, 1, 11, 2.31, 2.5, 11.3, -0.05], ["Cu", 0.18, 1, 10, 2.34, 2.53, 12.1, -0.03], ["Cu", -1.06, 1, 10, 2.26, 2.46, 11.4, -0.06], ["Cu", 0.23, 1, 11, 2.26, 2.49, 11.3, -0.03], ["Cu", -1.0, 1, 11, 2.38, 2.49, 11.2, -0.06], ["Cu", -0.12, 1, 11, 2.39, 2.6, 12.8, 0.01], ["Cu", -1.04, 1, 11, 2.25, 2.48, 11.1, -0.04], ["Cu", -0.94, 1, 11, 2.34, 2.5, 11.4, -0.04], ["Cu", "bulk", null, 12, 2.53, 2.53, 11.4, 0.0]]}, "r²SCAN_other_forms": [{"repeat_in_coincidence_cells": 1, "boundary_energy_J_m2": 1.062, "excess_volume_A3_per_A2": 0.25}, {"repeat_in_coincidence_cells": 1, "boundary_energy_J_m2": 1.065, "excess_volume_A3_per_A2": 0.28}], "r²SCAN_structure": {"about": "The relaxed bicrystal, in Cartesian Å. One boundary lies at z = 13.57, and the other at about 0.", "cell": [[7.585, 0.0, 0.0], [0.0, 10.727, 0.0], [3.497, 2.86, 27.141]], "atoms": ["Cu 6.46 5.91 0.22", "Cu 2.70 5.04 0.23", "Cu 4.45 10.03 0.24", "Cu 0.80 9.66 0.24", "Cu 6.63 3.35 0.29", "Cu 0.36 1.37 0.59", "Cu 1.35 7.04 0.91", "Cu 5.58 8.02 1.18", "Cu 4.00 3.21 1.22", "Cu 3.09 0.94 1.36", "Cu 0.66 4.62 1.41", "Cu 6.47 10.39 1.47", "Cu 4.65 5.58 1.51", "Cu 2.58 9.15 1.53", "Cu 1.79 2.68 2.44", "Cu 5.30 1.53 2.44", "Cu 7.81 8.61 2.54", "Cu 6.90 6.30 2.60", "Cu 6.12 3.88 2.60", "Cu 1.08 10.95 2.61", "Cu 3.59 7.38 2.68", "Cu 2.66 5.04 2.68", "Cu 4.48 9.85 2.73", "Cu 7.37 2.06 3.77", "Cu 3.98 3.26 3.78", "Cu 1.44 6.86 3.82", "Cu 3.15 0.91 3.83", "Cu 5.70 8.04 3.87", "Cu 0.59 4.46 3.88", "Cu 6.57 10.43 3.90", "Cu 4.84 5.64 3.94", "Cu 2.33 9.21 3.95", "Cu 5.27 1.48 5.05", "Cu 1.88 2.69 5.06", "Cu 6.10 3.85 5.12", "Cu 1.07 11.03 5.13", "Cu 7.80 8.63 5.14", "Cu 2.72 5.07 5.14", "Cu 6.95 6.26 5.14", "Cu 3.58 7.44 5.18", "Cu 4.43 9.83 5.18", "Cu 3.99 3.27 6.33", "Cu 7.37 2.08 6.34", "Cu 3.16 0.90 6.36", "Cu 8.21 4.47 6.38", "Cu 1.47 6.86 6.39", "Cu 6.54 10.42 6.40", "Cu 4.85 5.65 6.41", "Cu 5.70 8.04 6.42", "Cu 2.31 9.24 6.45", "Cu 5.27 1.49 7.59", "Cu 1.89 2.69 7.61", "Cu 2.73 5.07 7.63", "Cu 1.05 11.03 7.64", "Cu 6.12 3.86 7.64", "Cu 6.96 6.26 7.66", "Cu 4.43 9.83 7.68", "Cu 7.80 8.65 7.69", "Cu 3.59 7.46 7.70", "Cu 3.15 11.62 8.86", "Cu 4.00 3.29 8.86", "Cu 8.22 4.47 8.90", "Cu 7.37 2.09 8.90", "Cu 4.87 5.66 8.90", "Cu 6.52 10.43 8.91", "Cu 1.49 6.88 8.92", "Cu 5.71 8.04 8.98", "Cu 2.32 9.24 8.99", "Cu 5.25 1.51 10.09", "Cu 2.74 5.09 10.10", "Cu 8.61 11.03 10.13", "Cu 7.00 6.26 10.16", "Cu 1.88 2.68 10.17", "Cu 4.43 9.82 10.20", "Cu 6.14 3.87 10.22", "Cu 3.60 7.47 10.26", "Cu 7.80 8.67 10.27", "Cu 3.10 11.60 11.31", "Cu 4.92 5.68 11.35", "Cu 4.00 3.34 11.36", "Cu 6.51 10.51 11.43", "Cu 9.05 6.84 11.44", "Cu 8.27 4.42 11.44", "Cu 7.36 2.11 11.50", "Cu 2.28 9.20 11.60", "Cu 5.79 8.04 11.60", "Cu 5.01 1.58 12.51", "Cu 2.93 5.15 12.53", "Cu 8.70 11.06 12.57", "Cu 6.93 6.10 12.63", "Cu 4.49 9.78 12.68", "Cu 3.59 7.51 12.82", "Cu 2.00 2.71 12.86", "Cu 6.23 3.68 13.13", "Cu 7.23 9.36 13.45", "Cu 8.54 7.38 13.75", "Cu 6.79 11.79 13.80", "Cu 3.14 11.43 13.80", "Cu 4.88 5.69 13.81", "Cu 8.71 4.82 13.82", "Cu 2.43 9.14 14.38", "Cu 6.05 7.67 14.70", "Cu 3.45 4.00 14.75", "Cu 5.28 10.12 14.91", "Cu 2.81 6.45 14.93", "Cu 4.74 1.91 14.95", "Cu 7.86 2.89 14.95", "Cu 8.71 11.17 15.03", "Cu 6.90 5.39 15.08", "Cu 7.41 9.39 16.03", "Cu 4.06 8.28 16.09", "Cu 2.41 2.28 16.11", "Cu 8.29 7.10 16.16", "Cu 3.27 10.70 16.19", "Cu 5.77 3.58 16.22", "Cu 9.10 4.69 16.24", "Cu 4.83 5.90 16.24", "Cu 6.64 11.84 16.26", "Cu 9.55 8.89 17.31", "Cu 6.16 7.67 17.35", "Cu 3.63 4.08 17.42", "Cu 5.35 10.05 17.42", "Cu 4.51 12.47 17.44", "Cu 2.77 6.50 17.45", "Cu 8.72 11.25 17.46", "Cu 7.88 2.91 17.47", "Cu 7.01 5.32 17.52", "Cu 7.44 9.46 18.63", "Cu 4.06 8.28 18.64", "Cu 8.28 7.11 18.68", "Cu 3.24 10.66 18.68", "Cu 9.98 2.32 18.69", "Cu 6.60 11.85 18.73", "Cu 4.89 5.89 18.73", "Cu 5.75 3.52 18.73", "Cu 9.13 4.71 18.75", "Cu 9.55 8.88 19.90", "Cu 6.17 7.69 19.92", "Cu 5.34 10.06 19.93", "Cu 4.49 12.45 19.96", "Cu 8.70 11.26 19.96", "Cu 2.80 6.49 19.97", "Cu 7.86 2.92 19.98", "Cu 3.64 4.11 19.99", "Cu 7.02 5.31 20.01", "Cu 4.06 8.28 21.17", "Cu 7.44 9.48 21.19", "Cu 3.22 10.66 21.20", "Cu 8.28 7.09 21.20", "Cu 9.96 2.33 21.22", "Cu 6.60 11.86 21.22", "Cu 5.75 3.53 21.24", "Cu 4.91 5.90 21.26", "Cu 9.12 4.71 21.28", "Cu 9.53 8.88 22.43", "Cu 5.33 10.07 22.45", "Cu 4.48 12.46 22.45", "Cu 6.19 7.70 22.45", "Cu 8.69 11.27 22.49", "Cu 7.84 2.93 22.50", "Cu 10.39 6.48 22.50", "Cu 7.02 5.31 22.54", "Cu 3.64 4.13 22.55", "Cu 4.07 8.27 23.66", "Cu 3.20 10.67 23.71", "Cu 9.95 13.07 23.71", "Cu 8.31 7.08 23.73", "Cu 6.57 11.85 23.74", "Cu 5.73 3.54 23.76", "Cu 7.46 9.50 23.76", "Cu 4.92 5.92 23.83", "Cu 9.12 4.69 23.87", "Cu 4.44 12.48 24.92", "Cu 6.25 7.69 24.94", "Cu 9.57 8.90 24.94", "Cu 5.31 10.00 24.96", "Cu 7.81 2.89 24.99", "Cu 10.38 6.48 25.02", "Cu 8.67 11.31 25.07", "Cu 7.03 5.31 25.09", "Cu 3.67 4.19 25.15", "Cu 4.19 8.20 26.10", "Cu 9.96 13.14 26.15", "Cu 10.81 10.70 26.23", "Cu 6.34 11.67 26.23", "Cu 8.27 7.14 26.25", "Cu 5.80 3.47 26.27", "Cu 7.63 9.59 26.43", "Cu 5.03 5.92 26.48", "Cu 8.65 4.45 26.80"]}, "run_times": ["search for the boundary's low forms, on the learned potential NEP89 (in LAMMPS) and the learned potential PET-MAD, 2 runs: 852 to 958 s each on 16 vCPUs (AMD EPYC).", "r²SCAN relaxation of the bulk, in our DFT code (1 atoms): 13 s on 16 vCPUs (AMD EPYC).", "r²SCAN relaxation of one form of the boundary, with single points of it and of the perfect crystal, in our DFT code, 5 runs (188 to 197 atoms): 446 to 979 s each on 32 vCPUs (AMD EPYC).", "r²SCAN single points of the bicrystal and the perfect crystal, in our DFT code, 3 runs (188 to 197 atoms): 1,379 to 6,136 s each on 32 vCPUs (AMD EPYC, Intel Xeon).", "search for the weakest cut, on the learned potential PET-MAD (190 atoms): 147 s on 16 vCPUs (Intel Xeon).", "r²SCAN relaxation and single point of the cleaved cell, in our DFT code, 2 runs (190 atoms): 1,244 to 1,352 s each on 32 vCPUs (AMD EPYC).", "PBEsol relaxation of the bulk, in our DFT code (1 atoms): 12 s on 16 vCPUs (AMD EPYC).", "PBEsol single points of the bicrystal and the perfect crystal, in our DFT code (190 atoms): 2,559 s on 32 vCPUs (Intel Xeon).", "PBEsol single point of the cleaved cell, in our DFT code (190 atoms): 3,449 s on 32 vCPUs (Intel Xeon).", "RPBE relaxation of the bulk, in our DFT code (1 atoms): 13 s on 16 vCPUs (AMD EPYC).", "RPBE single points of the bicrystal and the perfect crystal, in our DFT code (99 atoms): 1,418 s on 32 vCPUs (AMD EPYC).", "RPBE single point of the cleaved cell, in our DFT code (190 atoms): 702 s on 32 vCPUs (AMD EPYC).", "search for the perfect crystal's weakest flat cut, on the learned potential PET-MAD (12 atoms): 15 s on 8 vCPUs (Intel Xeon).", "r²SCAN relaxation and single point of the cleaved cell, in our DFT code (12 atoms): 169 s on 8 vCPUs (Intel Xeon)."]}